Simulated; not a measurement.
{"formula": "HgC3NH4Br2", "space_group": "P-1", "property": "relaxed structure and formation energy", "method": {"name": "r²SCAN+rVV10", "program": "dft", "known_error": "On molecular and organic crystals with hydrogen in our tests, none with a Hubbard U, it put 14 formation energies 0.1 eV per atom below their measured enthalpies, and made volumes 5% too small, on average. Its competing phases and elements may have used any of our builds. Put on one zero, their energies agreed within 0.13 meV per atom in nine of ten, but about one magnetic run in fifty ended in another state."}, "notes": ["The values with spin–orbit coupling rest on a further run, with no atom moved. All the others leave it out.", "The hull is built from a list of measured and predicted phases of these elements, in the same method. Most of those were relaxed by a learned potential and then loosely by DFT, which in a few left the potential's cell as it was.", "The formation energy leaves out zero-point energy, which matters with so much hydrogen.", "The cohesive energy is relative to free atoms, and not to free molecules.", "An organic compound can lie far above the hull and still keep, since its bonds change only over high barriers.", "A label such as H1 counts that element's sites, in the structure's order.", "In a crystal of molecules, the gap in r²SCAN+rVV10 was typically 35 to 45% narrower than by G₀W₀ in our tests."], "structure": {"cell": {"a": 3.994, "b": 9.102, "c": 9.889, "alpha": 100.59, "beta": 98.22, "gamma": 108.29}, "sites": [["N", "2i", -0.0519, 0.1078, 0.1049], ["H", "2i", 0.0228, 0.8977, 0.3159], ["H", "2i", 0.0634, 0.2667, 0.979], ["H", "2i", 0.4202, 0.2024, 0.7817], ["H", "2i", 0.2831, -0.002, 0.6914], ["Hg", "2i", 0.1205, 0.3577, 0.3082], ["C", "2i", 0.09, 0.0396, 0.8803], ["C", "2i", 0.0348, 0.1464, 0.9878], ["C", "2i", 0.1991, 0.0875, 0.7523], ["Br", "2i", 0.2244, 0.5124, 0.8313], ["Br", "2i", 0.4802, 0.727, 0.5251]], "relaxed_in": "r²SCAN+rVV10", "before_relaxation": {"source": "a measured one from the Crystallography Open Database", "space_group": "P-1", "cell": {"a": 4.052, "b": 9.002, "c": 9.734, "alpha": 98.72, "beta": 100.46, "gamma": 99.23}, "sites": [["N", "2i", 0.027, 0.1176, 0.1145], ["H", "2i", 0.0895, 0.9871, 0.3447], ["H", "2i", 0.1237, 0.2481, 0.974], ["H", "2i", 0.1528, 0.173, 0.7334], ["H", "2i", 0.3124, 0.0222, 0.7077], ["Hg", "2i", 0.155, 0.3575, 0.3102], ["C", "2i", 0.055, 0.0279, 0.8719], ["C", "2i", 0.075, 0.1449, 0.9867], ["C", "2i", 0.113, 0.062, 0.7295], ["Br", "2i", 0.2495, 0.5219, 0.8337], ["Br", "2i", 0.427, 0.7205, 0.512]]}}, "values": {"formation_energy_eV_per_atom": -0.204, "energy_above_hull_meV_per_atom": 213, "cohesive_energy_eV_per_atom": 3.93, "band_gap_eV": 2.86, "gap_is_direct": false, "least_direct_gap_eV": 2.91, "density_g_per_cm3": 4.2, "volume_Å3_per_atom": 14.89, "magnetic_order": "none", "formation_energy_with_spin_orbit_eV_per_atom": -0.202, "band_gap_with_spin_orbit_eV": 2.81, "least_direct_gap_with_spin_orbit_eV": 2.87, "dimensions_of_bonding": 0, "is_polar": false, "nearest_neighbours_Å": {"H–C": 1.09, "N–C": 1.33, "Hg–Br": 2.51}, "neighbours": {"N": "2 C at 1.33 and 1.34 Å (119° apart) and 1 Hg at 2.57 Å", "H1, H2, H3 and H4": "1 C at 1.09 Å", "Hg": "5 Br (2 at 2.51 to 2.52 and 3 at 3.08 to 3.38 Å) and 1 N at 2.57 Å", "C1": "1 N at 1.34 Å and 2 C at 1.40 and 1.49 Å", "C2": "1 H at 1.09 Å, 1 N at 1.33 Å and 1 C at 1.40 Å (N–C–C 123°)", "C3": "3 H at 1.09 Å and 1 C at 1.49 Å", "Br1": "2 Hg at 2.51 and 3.14 Å (89° apart)", "Br2": "3 Hg (1 at 2.52, 1 at 3.08 and 1 at 3.38 Å)"}, "shortest_distances_of_other_pairs_Å": {"Hg–C": 3.3, "Hg–Hg": 3.99}, "lowest_mixture_of_other_formulas": [{"formula": "NH4Br", "space_group": "P-43m", "share_of_atoms": 0.545, "formation_energy_eV_per_atom": -0.6, "structure_is_from": "the Materials Project"}, {"formula": "C", "share_of_atoms": 0.273}, {"formula": "HgBr", "space_group": "I4/mmm", "share_of_atoms": 0.182, "formation_energy_eV_per_atom": -0.492, "structure_is_from": "the Materials Project"}], "energy_above_that_mixture_meV_per_atom": 213}, "measured": ["The calculation began from the structure of COD 7201027 (Mahmoudi and Morsali, CrystEngComm, 2009, doi:10.1039/b903457a).", "Measured: volume 15.39 Å³/atom (100 K, diffraction)."], "notes_on_the_results": {"notes": ["DFT reaches this structure both by itself and after a learned potential has taken the relaxation's first steps. No distortion of lower symmetry was looked for, except any that an order of spins or orbitals brings, so the crystal may be unstable against one.", "Through its 1 N and 5 Br, Hg shares edges with 4 Hg. That count leaves out C.", "The strongest bonds, judged by their lengths, form separate Hg₂C₆N₂H₈Br₄ groups, and the shortest contact between those is H–H at 2.65 Å. Between atoms other than H it is Hg–Br at 3.08 Å.", "The formation energy is relative to N₂ molecules, H₂ molecules, solid Hg, graphite and solid Br₂.", "No moments survive from a start with parallel spins.", "The band gap is indirect, from the zone-boundary point k = (0, 0.5, −0.5) to the zone-boundary point k = (0.5, 0, 0). The least direct gap lies at the zone-boundary point k = (0, 0.5, −0.5). Here k is in the reciprocal axes of the conventional cell."]}, "run_times": {"relaxation_and_ground_state": ["The learned potential PET-MAD, first guess at the structure, which DFT may not use (22 atoms): 21 s on 4 vCPUs (AMD EPYC).", "r²SCAN+rVV10 single point, 2 runs (22 atoms, 32 k-points, spin-polarised): 7 to 10 s each on 16 vCPUs (AMD EPYC).", "r²SCAN+rVV10 single point (22 atoms, 20 k-points): 10 s on 4 vCPUs (AMD EPYC).", "r²SCAN+rVV10 relaxation, 6 runs (22 atoms): from 7 s (30 k-points, 2 steps) to 36 s (32 k-points, 19 steps) on 16 vCPUs (AMD EPYC), summing to 1.7 min.", "r²SCAN+rVV10 single point with band energies, 2 runs (22 atoms, 30 k-points): 7 s (bands at 29 k-points) and 12 s (bands at 118 k-points) on 16 vCPUs (AMD EPYC).", "r²SCAN+rVV10+SOC single point with band energies (22 atoms, 20 k-points, bands at 10 k-points): 14 s on 16 vCPUs (AMD EPYC).", "Together these used 43 vCPU-minutes."]}}